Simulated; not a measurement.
{"formula": "Zr2Cu2Ga", "space_group": "P4/mbm", "property": "optical response and colour of a metal", "method": {"name": "r²SCAN", "program": "dft", "known_error": "In our tests on 21 metals, its reflectance near 633 nm missed the measured one by 4 percentage points in the median, but by 19 to 28 in copper, TiN and AuAl₂, and in an earlier test by 38 in VN."}, "notes": ["The spectrum is that of independent particles, without local fields or spin–orbit coupling. The free electrons' damping isn't calculated, but taken as 0.1 eV. The transitions between bands are smeared by 0.1 eV, and their lifetimes, which would smooth peaks and dips, are left out.", "A reflectance is a flat surface's at normal incidence, and the colour is that of its mirror reflection in daylight. They and ε are means over polarisations. The film is free-standing and has that mean ε, and the sunlight is AM1.5G. The sphere is far smaller than the wavelength, and a value for a range is a mean over photon energy.", "r²SCAN puts the filled d bands of Cu too high, so any transitions from them begin too low, in a true metal by some tenths of an eV.", "The lowest plasmon is taken as the first energy at which ε₁ rises through zero with an ε₂ under 2, or under 5 if that zero is sharp. The strongest peak of energy loss can lie far higher. Over 8 eV ε₁ often grazes zero, so the plasmon can be many eV wide, and another zero could have counted. Its energy hasn't been tested against measurement."], "structure": {"cell": {"a": 6.583, "c": 3.895}, "sites": [["Zr", "4g", 0.1706, 0.6706, 0], ["Cu", "4h", 0.3697, 0.8697, 0.5], ["Ga", "2b", 0, 0, 0.5]], "relaxed_in": "r²SCAN", "starting_structure": "a calculated one from the Alexandria database"}, "values": {"unscreened_plasma_energy_of_free_electrons_eV": 3.0, "least_unscreened_plasma_energy_over_polarisations_eV": 2.33, "polarisation_of_plasmon_and_onset": "along c", "lowest_plasmon_eV": 15.46, "interband_onset_eV": null, "reflectance_percent": {"450 nm": 53, "550 nm": 58, "633 nm": 56, "650 nm": 56}, "permittivity_at_633_nm": {"ε1": 0.13, "ε2": 23}, "interband_ε2": {"0.5 eV": 74, "0.75 eV": 51, "1 eV": 35, "1.25 eV": 30, "1.5 eV": 25, "2 eV": 23, "3 eV": 11, "5 eV": 9.8}, "colour_CIELAB": {"L*": 80, "a*": -2, "b*": 3, "C*": 4}, "sunlight_absorbed_by_an_opaque_piece_percent": 41, "daylight_through_a_10_nm_film_percent": 21, "width_of_hyperbolic_range_eV": 0.0, "absorption_of_a_small_sphere_in_water_um2_per_um3": {"400 to 700 nm": 17, "700 to 1350 nm": 5.1}, "mean_interband_ε2_from_800_to_2500_nm": 40}, "ground_state": {"method": "r²SCAN", "program": "dft", "energy_above_hull_meV_per_atom": 63, "magnetic_order": "none"}, "notes_on_the_results": {"notes": ["The free electrons' plasma energy is 3.00 eV (2.3 across c and 4.0 along c). The plasmon is given for light polarised along c, where the crystal conducts best. That polarisation's ε₁ first rises through zero at 2.37 eV, but with an ε₂ of 13 that is too damped to count as a plasmon. The lowest zero that is sharp, or has little loss, is the plasmon at 15.46 eV.", "Up to 8 eV, the mean ε₂ of the transitions between bands has a local peak of 11 at 4.6 eV. For light polarised along c, the ε₂ of the transitions between bands is already over 1 at 0.3 eV, the lowest energy that is looked at, so no onset is given. A clear window, in which it stays under 1 just above the plasmon, is looked for only where the plasmon lies under 5 eV.", "At 633 nm, by axis, ε is 1.5 + 27i across c and −2.5 + 15i along c. Depending on the polarisation, it reflects 58% across c and 53% along c, a contrast of 5 points.", "The absorption of a small sphere of it in water has no strong, clear peak between 0.5 and 5 eV, but rises to 53 μm² per μm³ by 5 eV. The sphere's plasmon needs ε₁ near −3.5 and a small ε₂.", "From 0.57 eV to 2.07 eV, ε₁ is negative for one polarisation and positive for another, and that is the widest of several such stretches. But to count as hyperbolic it has to be larger in size than ε₂ in both, and no such range is 0.05 eV wide. Within that stretch it comes nearest at 1.05 eV, where ε is 6.1 + 39i across c and −24 + 27i along c."]}, "run_times": {"this_property": ["r²SCAN single point with independent-particle optics (10 atoms, 350 k-points, 175-point k-mesh for the optics, 147 bands, k·p interpolation between the k-points): 64 s on 4 vCPUs (AMD EPYC)."]}}